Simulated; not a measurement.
{"material": "amorphous SiO₂/largely crystalline HfO₂ with an oxide layer of 50% Ba and 50% Mg", "family": "dipole layers between amorphous silica and largely crystalline hafnia", "design": {"dopant": "Ba", "codopant": "Mg", "share": 50}, "added_cations_1e14_per_cm2": {"Ba": 3.63, "Mg": 3.63}, "method": "Learned potentials made this structure. NEP89 quenched the two films, and PET-MAD relaxed them, and then, with every mass set to 25 u, melted the middle of the stack at 5000 K, held it at 3200 K for 4.5 ps, cooled it to 1400 K in 9 ps and then to 100 K, and relaxed it. r²SCAN at 500 eV (PAW, Γ point, dipole correction) then relaxed it for up to 12 steps, towards 0.12 eV/Å. Atoms tagged 0 stayed where the potentials put them, and those tagged 2 moved as one body. The undoped stacks' and crystalline oxides' values were calculated beforehand in the DFT code, with the same PAW files. A threshold shift is the vacuum step of a blank, which is the same stack with a layer of HfO₂, less this stack's.", "check_against_measurements": "This method missed its check: for six elements, differences between mean shifts were 0.32 V off, where 0.25 was allowed and predicting no change gives 0.44. That supports a large change's direction, and not its size. The other quantities are unchecked. No measured shift was compared for Ba.", "limits": "There is no silicon channel, gate metal or fixed charge, and the layer was put at the interface by hand. The potentials have no explicit long-range electrostatics. PET-MAD's energies favour large dipoles more than r²SCAN's do, so it probably exaggerates differences between layers. The slab's free faces can set its gap. The melt's height is fixed by an assumed volume for each oxide, which the added thickness mostly repeats.", "note": "This is one small glass. Its step scatters from glass to glass by 0.6 to 1.2 V, depending on the layer, so only the mean of many is a prediction. A state's shares are as the DFT code divides it among the atoms, and another division would give other shares.", "zero_of_the_shifts": "The blank only adds HfO₂ to HfO₂, which should shift nothing, yet its vacuum step lies 0.26 ± 0.05 V from that of the stack with no layer, for an unknown cause. So the zero of these shifts is unsure by about that much, and those from the blank were mostly more negative than the measured ones.", "threshold_shift_of_all_cells_V": {"mean": -0.983, "standard_error": 0.074, "cells": 128, "mean_from_the_stack_with_no_layer": -0.718}, "r2SCAN": {"vacuum_step_hafnia_less_silica_eV": 0.26, "slab_gap_eV": 3.819, "highest_filled_state_shares": {"Si": 0.0, "O": 0.95, "Hf": 0.05, "Ba": 0.0, "Mg": 0.0}, "lowest_empty_state_shares": {"Si": 0.15, "O": 0.65, "Hf": 0.01, "Ba": 0.1, "Mg": 0.09}, "threshold_shift_V": -1.222, "largest_force_left_eV_per_angstrom": 0.084, "dopants": {"Ba": {"effective_coordination_number": 4.5, "oxygen_bond_angstrom": 2.655, "share_of_its_oxygens_on_Si": 0.38, "share_of_its_oxygens_on_Hf": 0.81}, "Mg": {"effective_coordination_number": 3.89, "oxygen_bond_angstrom": 1.968, "share_of_its_oxygens_on_Si": 0.53, "share_of_its_oxygens_on_Hf": 0.47}}, "Si_O_Si_bridges": 42, "oxygens_on_one_Si": 12, "O_O_bonds": 0}, "structure_from_the_learned_potentials": {"cell_angstrom": [10.5, 10.5, 29.0], "elements": "Si O Si O O Si Si O Si O O O O Si O Si O O O O Si O Si O O Si Si Si O O O O Si O O Si O O O Si O O O Si O Si O O O O O O O Si Si O O O O O O O Si Si Si O Si O O Si O O Hf Hf Hf Hf Hf O O O Hf Hf O Hf Hf O O O O O O Hf O O O O O O Hf Hf O Hf O O O O O O Hf O O O Hf O Hf O Hf Hf O O O O O Hf O Hf O O O O O Hf Hf O Hf Hf O O O O O O O O Ba O Ba O Mg Mg O O O O Mg Ba O O Mg Ba", "tags": "1111001010010000000001011110000101010010101000101011001100011111111100112221222221112211211212121111121211121212221211212212121212211221211121221111111111111111", "positions_angstrom": [[7.341, 4.808, 9.146], [2.205, 1.993, 11.88], [3.221, 9.585, 15.641], [9.559, 1.177, 16.037], [0.617, 8.298, 5.795], [5.634, 7.336, 8.476], [3.52, 2.788, 11.128], [6.863, 6.361, 8.925], [6.613, 9.222, 11.96], [8.092, 10.269, 7.871], [0.619, 5.64, 5.931], [4.843, 7.962, 9.682], [3.835, 1.949, 5.305], [0.667, 4.243, 6.761], [4.625, 6.351, 7.65], [8.202, 0.136, 6.277], [4.425, 3.103, 7.546], [7.179, 9.641, 5.465], [0.771, 4.534, 8.359], [8.822, 2.155, 8.505], [4.677, 1.736, 8.384], [6.41, 4.088, 10.267], [8.435, 2.931, 7.138], [2.904, 9.754, 9.723], [4.901, 2.697, 12.058], [10.448, 4.581, 9.752], [0.704, 1.868, 11.246], [1.352, 7.004, 6.391], [7.817, 1.752, 6.154], [5.42, 7.312, 5.303], [9.778, 3.491, 6.438], [7.412, 8.523, 10.799], [3.579, 0.453, 5.948], [7.539, 2.495, 12.063], [2.006, 3.444, 6.328], [4.011, 8.969, 10.643], [9.753, 10.49, 5.796], [1.272, 7.04, 8.024], [3.318, 8.108, 11.778], [5.799, 8.831, 5.87], [0.764, 0.799, 10.035], [2.869, 7.014, 5.842], [0.293, 3.367, 10.747], [7.788, 0.97, 8.92], [6.238, 1.427, 8.708], [0.658, 9.84, 6.293], [8.851, 4.709, 9.674], [2.009, 0.063, 5.738], [9.329, 7.375, 8.486], [0.725, 9.852, 7.902], [8.227, 0.541, 10.369], [7.568, 10.405, 12.705], [3.978, 0.544, 7.526], [3.627, 3.347, 6.15], [6.318, 9.437, 16.22], [0.585, 8.612, 10.111], [5.976, 8.555, 7.462], [4.214, 4.76, 5.552], [7.401, 4.099, 7.662], [6.763, 0.493, 16.226], [4.876, 9.432, 15.364], [3.883, 1.922, 9.778], [6.296, 3.561, 11.845], [0.216, 7.294, 9.206], [8.329, 1.108, 11.909], [3.116, 4.289, 10.936], [1.315, 9.905, 9.436], [6.397, 4.709, 12.936], [4.566, 9.791, 5.387], [4.319, 6.324, 6.047], [2.554, 9.357, 14.23], [0.377, 6.062, 10.317], [6.809, 4.399, 22.165], [9.396, 2.646, 23.264], [4.146, 9.648, 23.256], [2.693, 4.355, 18.415], [9.398, 9.645, 23.261], [8.249, 0.899, 23.689], [5.4, 6.147, 21.68], [2.678, 6.148, 21.876], [1.562, 4.399, 22.167], [5.292, 6.106, 19.511], [3.835, 2.272, 18.393], [10.344, 2.856, 19.538], [9.395, 6.144, 23.263], [5.44, 4.402, 23.64], [9.162, 6.254, 17.793], [6.626, 4.394, 20.04], [0.19, 7.901, 23.63], [1.031, 9.665, 18.019], [1.371, 4.389, 20.013], [1.562, 7.899, 22.16], [9.178, 3.133, 17.784], [8.248, 4.399, 23.691], [2.805, 8.263, 16.537], [0.189, 4.394, 23.637], [5.959, 9.014, 17.766], [1.271, 0.923, 20.02], [8.281, 1.28, 17.508], [2.293, 0.906, 18.259], [6.219, 0.838, 19.939], [6.811, 7.894, 22.161], [4.116, 7.786, 19.921], [2.675, 2.651, 21.88], [9.334, 4.549, 19.872], [3.816, 6.227, 17.962], [6.652, 7.899, 19.977], [0.151, 2.641, 21.681], [10.407, 6.202, 19.473], [7.93, 6.145, 21.87], [1.27, 7.902, 20.045], [5.397, 2.657, 21.68], [6.813, 0.899, 22.162], [2.675, 9.649, 21.868], [10.189, 9.75, 19.523], [5.438, 0.9, 23.628], [5.32, 9.495, 19.621], [2.626, 7.939, 18.593], [8.249, 7.892, 23.689], [2.898, 0.537, 16.284], [7.925, 2.65, 21.875], [2.999, 7.902, 23.687], [1.419, 6.126, 18.026], [4.146, 2.65, 23.266], [4.163, 6.562, 14.369], [1.56, 0.898, 22.162], [7.458, 8.32, 15.929], [2.999, 0.897, 23.687], [9.27, 7.925, 19.691], [0.148, 9.65, 21.676], [5.44, 7.899, 23.632], [5.507, 2.736, 19.5], [2.898, 6.191, 15.849], [2.998, 4.402, 23.697], [4.148, 6.149, 23.266], [7.838, 7.735, 18.133], [5.398, 9.644, 21.673], [3.039, 4.225, 16.358], [6.618, 2.75, 17.819], [3.541, 9.925, 18.821], [0.155, 6.144, 21.683], [9.241, 1.106, 19.43], [0.189, 0.894, 23.635], [7.922, 9.646, 21.879], [4.903, 2.363, 15.752], [6.599, 6.096, 18.022], [0.219, 3.559, 15.789], [1.289, 2.742, 18.01], [4.152, 8.465, 13.484], [7.902, 4.564, 18.404], [9.942, 1.362, 12.218], [4.173, 4.388, 19.726], [6.093, 8.19, 13.091], [8.745, 9.679, 17.929], [8.085, 8.541, 9.101], [2.092, 5.999, 12.321], [5.18, 9.903, 11.369], [1.294, 5.908, 14.86], [5.976, 6.368, 13.652], [10.14, 9.336, 15.595]]}, "structure_after_r2SCAN": {"cell_angstrom": [10.5, 10.5, 29.0], "elements": "Si O Si O O Si Si O Si O O O O Si O Si O O O O Si O Si O O Si Si Si O O O O Si O O Si O O O Si O O O Si O Si O O O O O O O Si Si O O O O O O O Si Si Si O Si O O Si O O Hf Hf Hf Hf Hf O O O Hf Hf O Hf Hf O O O O O O Hf O O O O O O Hf Hf O Hf O O O O O O Hf O O O Hf O Hf O Hf Hf O O O O O Hf O Hf O O O O O Hf Hf O Hf Hf O O O O O O O O Ba O Ba O Mg Mg O O O O Mg Ba O O Mg Ba", "tags": "1111001010010000000001011110000101010010101000101011001100011111111100112221222221112211211212121111121211121212221211212212121212211221211121221111111111111111", "positions_angstrom": [[7.35, 4.816, 9.145], [2.216, 1.984, 11.85], [3.154, 9.741, 15.662], [9.485, 1.334, 16.115], [0.617, 8.298, 5.795], [5.634, 7.336, 8.476], [3.523, 2.805, 11.116], [6.863, 6.361, 8.925], [6.618, 9.237, 11.988], [8.092, 10.269, 7.871], [0.619, 5.64, 5.931], [4.85, 7.952, 9.691], [3.835, 1.949, 5.305], [0.667, 4.243, 6.761], [4.625, 6.351, 7.65], [8.202, 0.136, 6.277], [4.425, 3.103, 7.546], [7.179, 9.641, 5.465], [0.771, 4.534, 8.359], [8.822, 2.155, 8.505], [4.677, 1.736, 8.384], [6.415, 4.089, 10.249], [8.435, 2.931, 7.138], [2.92, 9.74, 9.714], [4.917, 2.697, 12.016], [10.458, 4.586, 9.757], [0.717, 1.863, 11.226], [1.352, 7.004, 6.391], [7.817, 1.752, 6.154], [5.42, 7.312, 5.303], [9.778, 3.491, 6.438], [7.454, 8.483, 10.883], [3.579, 0.453, 5.948], [7.569, 2.525, 12.026], [2.006, 3.444, 6.328], [4.04, 8.98, 10.652], [9.753, 10.49, 5.796], [1.272, 7.04, 8.024], [3.355, 8.157, 11.816], [5.799, 8.831, 5.87], [0.782, 0.808, 10.002], [2.869, 7.014, 5.842], [0.285, 3.361, 10.742], [7.788, 0.97, 8.92], [6.238, 1.427, 8.708], [0.658, 9.84, 6.293], [8.861, 4.717, 9.674], [2.009, 0.063, 5.738], [9.332, 7.381, 8.516], [0.725, 9.852, 7.902], [8.228, 0.523, 10.36], [7.561, 10.442, 12.707], [3.978, 0.544, 7.526], [3.627, 3.347, 6.15], [6.252, 9.597, 16.28], [0.599, 8.618, 10.115], [5.976, 8.555, 7.462], [4.214, 4.76, 5.552], [7.401, 4.099, 7.662], [6.697, 0.651, 16.27], [4.816, 9.573, 15.407], [3.874, 1.933, 9.766], [6.299, 3.57, 11.827], [0.229, 7.294, 9.218], [8.333, 1.118, 11.897], [3.106, 4.307, 10.956], [1.334, 9.905, 9.432], [6.395, 4.732, 12.909], [4.566, 9.791, 5.387], [4.319, 6.324, 6.047], [2.534, 9.508, 14.225], [0.396, 6.061, 10.319], [6.684, 4.577, 22.221], [9.272, 2.824, 23.32], [4.021, 9.826, 23.312], [2.574, 4.531, 18.472], [9.274, 9.823, 23.317], [8.125, 1.077, 23.745], [5.275, 6.324, 21.737], [2.553, 6.326, 21.932], [1.438, 4.577, 22.224], [5.177, 6.285, 19.56], [3.728, 2.434, 18.449], [10.238, 3.03, 19.597], [9.271, 6.322, 23.319], [5.315, 4.579, 23.696], [9.075, 6.434, 17.842], [6.507, 4.566, 20.094], [0.065, 8.078, 23.686], [0.938, 9.817, 18.066], [1.259, 4.574, 20.059], [1.438, 8.077, 22.216], [9.056, 3.306, 17.856], [8.123, 4.577, 23.748], [2.709, 8.429, 16.554], [0.064, 4.572, 23.694], [5.875, 9.199, 17.823], [1.176, 1.084, 20.065], [8.202, 1.437, 17.57], [2.177, 1.068, 18.3], [6.104, 1.008, 20.001], [6.687, 8.071, 22.218], [3.997, 7.964, 19.966], [2.551, 2.828, 21.936], [9.228, 4.726, 19.935], [3.715, 6.408, 17.997], [6.532, 8.075, 20.027], [0.026, 2.819, 21.738], [10.304, 6.372, 19.525], [7.805, 6.322, 21.926], [1.16, 8.08, 20.084], [5.272, 2.834, 21.736], [6.688, 1.076, 22.218], [2.55, 9.827, 21.924], [10.096, 9.909, 19.588], [5.314, 1.078, 23.685], [5.206, 9.673, 19.683], [2.522, 8.133, 18.638], [8.125, 8.069, 23.745], [2.811, 0.676, 16.325], [7.8, 2.828, 21.931], [2.874, 8.08, 23.743], [1.317, 6.289, 18.054], [4.021, 2.828, 23.322], [4.103, 6.64, 14.398], [1.435, 1.076, 22.218], [7.399, 8.49, 15.996], [2.874, 1.075, 23.744], [9.154, 8.089, 19.76], [0.023, 9.828, 21.732], [5.315, 8.077, 23.689], [5.393, 2.905, 19.57], [2.817, 6.347, 15.905], [2.874, 4.58, 23.753], [4.023, 6.327, 23.322], [7.737, 7.906, 18.211], [5.274, 9.822, 21.729], [2.912, 4.393, 16.405], [6.503, 2.893, 17.892], [3.448, 10.107, 18.855], [0.03, 6.322, 21.739], [9.153, 1.274, 19.488], [0.065, 1.071, 23.692], [7.797, 9.824, 21.936], [4.81, 2.512, 15.927], [6.497, 6.264, 18.075], [0.041, 3.801, 15.894], [1.181, 2.91, 18.054], [4.127, 8.572, 13.559], [7.794, 4.734, 18.489], [9.948, 1.349, 12.177], [4.063, 4.566, 19.759], [6.062, 8.25, 13.136], [8.663, 9.847, 17.995], [8.139, 8.576, 9.19], [2.094, 6.066, 12.38], [5.229, 9.926, 11.316], [1.236, 6.103, 14.866], [5.875, 6.398, 13.614], [10.059, 9.441, 15.717]]}, "run_times": ["melt and quench of 2 cells with the learned potential PET-MAD, 64 runs (160 atoms): 2,010 to 4,848 s each on 4 vCPUs (AMD EPYC, Intel Xeon).", "r²SCAN relaxation, 128 runs (160 atoms): 110 to 1,041 s each on 16 vCPUs (AMD EPYC, Intel Xeon).", "HSE06 single point, 4 runs (160 atoms): 398 to 559 s each on 16 vCPUs (AMD EPYC)."]}